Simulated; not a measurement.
{"formula": "Na3AlF6", "space_group": "Immm", "property": "electric field gradients and quadrupole couplings", "method": {"name": "r²SCAN", "program": "dft", "known_error": "In our tests on 74 crystals, 83 quadrupole couplings of various elements lay typically 10% from the measured ones, and within 25% four times in five, though small ones can be far off."}, "notes": ["The gradients are for atoms at rest. Vzz is the tensor's principal value of largest size. A coupling is the size of eQVzz/h, for the isotope's tabulated quadrupole moment Q (Stone, IAEA, INDC(NDS)-0833, 2021). A site's number counts its element's sites in the structure's order.", "The remaining notes are on the crystal's structure and ground state.", "A real form can lie above another if it is made at high pressure or temperature. DFT can also misrank two forms, as r²SCAN puts rutile above anatase, and hcp Co above bcc.", "The gap of a halide in r²SCAN is typically 25 to 35% too narrow, by our tests."], "caution": "Some of these results are doubtful; see the notes after them.", "values": {"sites": {"Na1": {"Vzz_1e21_V_per_m2": -0.33, "asymmetry": 0.98, "isotope": "23Na", "quadrupole_coupling_size_MHz": 0.831, "highest_NQR_line_MHz": 0.477}, "Na2": {"Vzz_1e21_V_per_m2": -0.174, "asymmetry": 0.37, "isotope": "23Na", "quadrupole_coupling_size_MHz": 0.438, "highest_NQR_line_MHz": 0.224}, "Al": {"Vzz_1e21_V_per_m2": 0.148, "asymmetry": 0.81, "Vzz_axis": "along b", "isotope": "27Al", "quadrupole_coupling_size_MHz": 0.526, "highest_NQR_line_MHz": 0.144}, "F1": {"Vzz_1e21_V_per_m2": 4.73, "asymmetry": 0.13}, "F2": {"Vzz_1e21_V_per_m2": 4.69, "asymmetry": 0.01}}}, "structure": {"cell": {"a": 5.445, "b": 5.711, "c": 7.905}, "sites": [["Na", "2a", 0, 0, 0], ["Na", "4j", 0.5, 0, 0.281], ["Al", "2c", 0.5, 0.5, 0], ["F", "4i", 0, 0, 0.2726], ["F", "8n", 0.2633, 0.281, 0]], "relaxed_in": "r²SCAN", "starting_structure": "a calculated one from the Materials Project"}, "ground_state": {"method": "r²SCAN", "program": "dft", "energy_above_hull_meV_per_atom": 68, "magnetic_order": "none"}, "notes_on_the_results": {"notes": ["By Löwdin's projections, Al's p orbital along the axis of Vzz holds 0.38 electrons, and the two across it 0.39 each on average. These counts move charge from anions to cations, so they compare only between sites with like neighbours, and to about 0.03 electron. In our tests an imbalance of under 0.2 electron followed the gradient poorly.", "Where the asymmetry is near 1, Vzz's sign and axis say little.", "The remaining notes are on the crystal's structure and ground state.", "The crystal lies 68 meV per atom above another structure of this formula, a measured one (COD 9012281) in space group P2_1/c."]}, "run_times": {"this_property": ["r²SCAN single point with electric field gradients (10 atoms, 300 k-points): 7 s on 4 vCPUs (AMD EPYC).", "r²SCAN single point (10 atoms, 300 k-points): 11 s on 4 vCPUs (AMD EPYC).", "Together these used 72 vCPU-seconds."]}}